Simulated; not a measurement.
{"formula": "Ba3Si3ON5Cl", "space_group": "Cc", "property": "Bader charges", "method": {"name": "r²SCAN, with Bader's analysis of the density", "program": "our DFT code", "known_error": "In our tests on over 100 crystals, our DFT code's and VASP's mean charges of an element differed by 0.01 e in the median, and by about 0.3 e at most, in perchlorates, where our DFT code's match a calculation with all the electrons."}, "notes": ["A Bader charge is not an oxidation state: in a salt it's usually smaller, and in an alloy it also counts how the atoms share the space.", "Our own script averages the atoms' charges, and gives any maximum of the density on a bond between two like atoms of a non-metal or metalloid to those atoms.", "The remaining notes are on the crystal's structure and ground state.", "The gap in r²SCAN is typically 20 to 30% too narrow, by our tests."], "structure": {"cell": {"a": 9.458, "b": 16.748, "c": 5.482, "beta": 91.95}, "sites": [["Ba", "4a", 0, 0.0762, 0], ["Ba", "4a", 0.0546, 0.4011, 0.4822], ["Ba", "4a", 0.3195, 0.1884, 0.4921], ["Si", "4a", 0.1515, 0.2661, -0.0006], ["Si", "4a", 0.2581, 0.4385, 0.9899], ["Si", "4a", 0.4637, 0.2976, 0.9837], ["O", "4a", 0.0691, 0.2238, 0.7417], ["N", "4a", 0.0645, 0.2256, 0.2394], ["N", "4a", 0.1244, 0.3667, 0.9763], ["N", "4a", 0.2407, 0.4983, 0.2425], ["N", "4a", 0.3227, 0.2342, 0.9975], ["N", "4a", 0.4266, 0.3968, 0.9982], ["Cl", "4a", 0.2787, 0.0333, 0.7395]], "relaxed_in": "r²SCAN", "starting_structure": "a calculated one from the Alexandria database"}, "values": {"mean_charges_e": {"Ba": 1.51, "Si": 3.19, "O": -1.7, "N": -2.32, "Cl": -0.8}, "mean_basin_volumes_Å3": {"Ba": 25.4, "Si": 3.2, "O": 14.2, "N": 17.7, "Cl": 28.3}}, "ground_state": {"method": "r²SCAN", "program": "our DFT code", "energy_above_hull_meV_per_atom": 35, "magnetic_order": "none"}, "run_times": {"this_property": ["Our DFT code, r²SCAN single point with Bader charges (26 atoms, 96 k-points): 34 s on 16 vCPUs (Intel Xeon)."]}}